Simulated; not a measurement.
{"formula": "Y5Ga2Te", "space_group": "I4/mcm", "property": "Bader charges", "method": {"name": "r²SCAN, with Bader's analysis of the density", "program": "our DFT code", "known_error": "In our tests on over 100 crystals, our DFT code's and VASP's mean charges of an element differed by 0.01 e in the median, and by about 0.3 e at most, in perchlorates, where our DFT code's match a calculation with all the electrons."}, "notes": ["Sites are numbered by element in the order of the structure's list, and are given only where an element's atoms differ by 0.05 e or more.", "A Bader charge is not an oxidation state: in a salt it's usually smaller, and in an alloy it also counts how the atoms share the space.", "Our own script averages the atoms' charges, and gives any maximum of the density on a bond between two like atoms of a non-metal or metalloid to those atoms.", "Electrons between the atoms, as in an electride, count as an atom's unless the density has a maximum there.", "The values leave out spin–orbit coupling.", "The remaining notes are on the crystal's structure and ground state.", "r²SCAN can give a metal moments that are too large, or that the real one lacks, and can choose the wrong order."], "structure": {"cell": {"a": 7.747, "c": 14.178}, "sites": [["Y", "4c", 0, 0, 0], ["Y", "16l", 0.1644, 0.6644, 0.1424], ["Ga", "8h", 0.3718, 0.8718, 0], ["Te", "4a", 0, 0, 0.25]], "relaxed_in": "r²SCAN", "starting_structure": "a calculated one from the Alexandria database"}, "values": {"mean_charges_e": {"Y": 1.28, "Ga": -2.14, "Te": -1.89}, "charges_of_unlike_sites_e": {"Y1": 1.33, "Y2": 1.26}, "mean_basin_volumes_Å3": {"Y": 20.5, "Ga": 33.0, "Te": 41.9}, "electrons_outside_the_atoms_per_formula_unit": 0.21}, "ground_state": {"method": "r²SCAN", "program": "our DFT code", "energy_above_hull_meV_per_atom": 41, "magnetic_order": "ferromagnetic"}, "notes_on_the_results": {"notes": ["The density has maxima away from the nuclei, whose 0.21 electrons per formula unit belong to no atom."]}, "run_times": {"this_property": ["Our DFT code, r²SCAN single point with Bader charges (16 atoms, 256 k-points, spin-polarised): 31 s on 16 vCPUs (AMD EPYC)."]}}